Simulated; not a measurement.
{"formula": "Tl2CaFeCl6", "space_group": "P2_1/c", "property": "orbital make-up of the electronic states", "method": {"name": "r²SCAN+U+rVV10 (U = 2.5 eV on Fe), with Löwdin's projections of the states", "program": "our DFT code", "known_error": "In our tests on eleven compounds of Cr to Ni, VASP's U, which acts on other orbitals than our DFT code's, gave the d states 1 to 9 points more of the valence edge, in one made the lowest empty state another band's, and moved the d states' centre up by up to 0.4 eV and the anion's p down by up to 0.6 in the five where those were compared, while another choice of orbitals often changes a share by 10 to 60% of itself."}, "notes": ["Our DFT code projects the states on free atoms' orbitals, made orthogonal by Löwdin's method, and our own script averages over energy, so counts and shares are approximate.", "A shell's centre is the mean energy of the middle 80% of its filled states, over all its element's atoms, and its marks are the means around their 10% and 90% points. Its count includes its share of the bonds, so a formally empty shell has one too.", "Energies are from the valence-band top, and states are counted down to −12 eV, or −17 for Tl 6s, Tl 6p and Cl 3p. A shell may have gaps between its marks, so its centre is a mean and needn't be a level. Weight in a distant band can pull a mark far out, and the centre too.", "The U lowers the filled states of the shell that it acts on and raises the empty ones, so these figures depend on its size.", "The shares of the highest filled and the lowest empty state are means over any states that are degenerate with them. Those within 0.3 eV can differ, since a flatter band nearby can outweigh that state.", "The rest of the states lies in shells that aren't named, such as most elements' outer s, or in no orbital, as between the atoms. Most metals' empty p shells aren't projected on, so their neighbours' counts and shares take in part of that weight.", "The empty d shell of Ca is projected on for the shares, and not for the counts.", "The d shell of Ca is wide enough to take in part of the neighbours' states, so its weight in the filled states can be too high.", "These states are calculated without spin–orbit coupling, which would split Tl 6p.", "The remaining notes are on the crystal's structure and ground state.", "In our tests on five chlorides and bromides, the gap in r²SCAN with a U was up to 1.5 eV too narrow.", "r²SCAN+U+rVV10 can choose the wrong magnetic order, or give one to a crystal that really has none."], "caution": "The crystal's structure or ground state is in some doubt; see the notes after the results.", "structure": {"cell": {"a": 7.065, "b": 7.21, "c": 12.418, "beta": 124.34}, "sites": [["Tl", "4e", 0.2639, 0.052, 0.7531], ["Ca", "2a", 0, 0, 0], ["Fe", "2d", 0.5, 0, 0.5], ["Cl", "4e", 0.1971, 0.0039, 0.2594], ["Cl", "4e", 0.2466, 0.6917, 0.0305], ["Cl", "4e", 0.338, 0.2134, 0.0307]], "relaxed_in": "r²SCAN+U+rVV10 (U = 2.5 eV on Fe)", "starting_structure": "a calculated one from the Alexandria database"}, "values": {"filled_shells": {"Tl 6s": {"electrons_per_atom": 2.0, "centre_eV": -3.32, "lower_mark_eV": -4.8, "upper_mark_eV": -0.8}, "Tl 6p": {"electrons_per_atom": 0.7, "centre_eV": null, "lower_mark_eV": null, "upper_mark_eV": -1.8}, "Fe 3d": {"electrons_per_atom": 6.2, "centre_eV": -3.53, "lower_mark_eV": -5.2, "upper_mark_eV": -0.3}, "Cl 3p": {"electrons_per_atom": 5.6, "centre_eV": -2.37, "lower_mark_eV": -4.2, "upper_mark_eV": -1.2}}, "shares_within_0.3_eV_of_the_valence_band_top_percent": {"Fe 3d": 79, "Cl 3p": 17, "Tl 6s": 2, "Tl 6p": 1, "the rest": 1}, "shares_within_0.3_eV_of_the_conduction_band_bottom_percent": {"Fe 3d": 91, "Cl 3p": 3, "Tl 6p": 2, "Ca 3d": 1, "the rest": 3}, "shares_of_the_highest_filled_state_percent": {"Fe 3d": 74, "Cl 3p": 20, "Tl 6s": 4, "Ca 3d": 1, "the rest": 1}, "shares_of_the_lowest_empty_state_percent": {"Fe 3d": 87, "Tl 6p": 4, "Cl 3p": 4, "Ca 3d": 2, "the rest": 3}}, "ground_state": {"method": "r²SCAN+U+rVV10", "program": "our DFT code", "energy_above_hull_meV_per_atom": 20, "magnetic_order": "antiferromagnetic", "kind_of_order_is_decided_in_this_method": false}, "notes_on_the_results": {"notes": ["Part of Tl 6p lies far down, among the s bands, which pull its lower mark down to −14.8 eV, and can pull its centre too, which comes out at −5.01 eV, so neither is given as a value.", "The remaining notes are on the crystal's structure and ground state.", "The magnetic order is undecided, since the lowest states are too close to rank with confidence. The spins lie 7.1 Å or more apart and hardly couple, so they would be paramagnetic at all but the lowest temperatures.", "The electrons with a U may settle in several states, and this is the lowest that a search found in this cell."]}, "run_times": {"this_property": ["Our DFT code, r²SCAN+U+rVV10 single point with density of states, 2 runs (40 atoms, 36 k-points, 200-point k-mesh for the density of states, spin-polarised): 6.8 to 12 min each on 16 vCPUs (Intel Xeon).", "Of these, the runs added for the analysis of the shells (methods run: r²SCAN+U+rVV10) used 3.3 vCPU-hours.", "Of these, the runs added for the analysis of the band edges (methods run: r²SCAN+U+rVV10) used 1.8 vCPU-hours.", "A calculation may also rest on runs that weren't added for it."]}}